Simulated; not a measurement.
{"property": "capture of carriers at a defect's level", "host": "germanium", "formula": "Ge", "space_group": "Fd-3m", "defect": "an interstitial Zn", "symbol": "Zn_i", "level": "(+1/0)", "series": ["Capture at the levels of Zn_i in germanium", "Capture at the (+1/0) level of Zn_i in germanium, alone and with a neighbouring defect", "Capture at the (+1/0) level of interstitials in germanium", "Capture at the (+1/0) level of interstitial Zn, in several hosts"], "method": "Every value is calculated by DFT, and not measured, in our plane-wave PAW DFT code. Each is under its method's name: the screened hybrid HSE06; DD-r²SCAN, which is r²SCAN with a share of 1/ε∞ = 0.065 of unscreened exact exchange; the middle-range hybrid HISS; or plain r²SCAN, whose gap is too narrow. The cell has 216 sites, on the measured lattice (at 298 K, doi:10.1107/S0021889875010965), with a shifted 2×2×2 k-mesh and smooth cutoffs centred on 360 eV (HSE06 and HISS) and 390 eV (DD-r²SCAN and r²SCAN). The defect's runs and the band edges take large frozen cores for Ge. Each charge's start came from a search of many sites, shapes and spins in r²SCAN and HSE06. HSE06 relaxed those starts. To find two states that a downhill path joins, one charge's structure is then given the other charge and relaxed. Each method relaxed both states at those spins, and followed each along the line through the minima, with closed shells kept unpolarised. Lower electronic states were searched for at both minima's structures, and not at the other points. The points take a looser SCF tolerance than the default, which moved a test's energy by under 0.2 meV. Where the carrier leaves its orbital on the defect, the difference of the two curves is extended as a straight line. Levels have Kumagai and Oba's correction (Phys. Rev. B 89, 195205), and count from that method's own band edges. Cross-sections follow Alkauskas, Yan and Van de Walle (Phys. Rev. B 90, 075202), on each method's anharmonic curves. All take HSE06's electron–phonon coupling with the bands within 26 meV of the edge, uncorrected for the cell's charge, and a point charge's Sommerfeld factor at HSE06's harmonic mean mass. That analysis is by our own code. There is no spin–orbit coupling, dispersion term, vibrational entropy or narrowing of the gap by vibrations.", "lab_check": {"result": "This kind missed most of the marks that were set before it was compared with measurements. Only its levels passed. The figures are HSE06's, mostly for Si, Ge and GaN, and no gate oxide or silicon nitride was checked.", "levels": "Passed in HSE06 and DD-r²SCAN, and missed in the other two. 55 of 57 were found, and missed by 0.13 eV on average (10% of the gap), and by up to 0.67. DD-r²SCAN's missed by 0.13, HISS's by 0.18 and r²SCAN's by 0.28. Differences within a host missed by 0.14 eV, which is 90% of their mean size, though those over 0.2 eV had the right sign in 93% of pairs. The only three in oxides (Ga₂O₃ and ZnO) were all about 0.4 eV too shallow (34 to 71% of their depth). HSE06's gaps of GaN and AlN are 8% too narrow, and the other hybrids' 5 to 16% too wide. Oxides' gaps may be further off.", "relaxation_energies": "Missed. 20 were too large by 0.17 eV on average (53% of the measured mean), as an offset and not a factor, and the other hybrids' were larger still. In GaN about 0.07 eV of that comes from how the measured ones are defined. Changes within a host were good to 28%, and those over 0.1 eV had the right sign in 96% of pairs. Ten phonon energies were 37% too low, largely as they leave out the ions beyond the cell.", "light": "Missed. All 16 energies were too low, by 0.45 eV on average (17%; DD-r²SCAN's missed by 12% and HISS's by 11%) and by up to 1.3 in ZnO, though changes over 0.2 eV within a host all had the right sign. Ten widths in GaN were within 11% on average, but their order was unreliable.", "cross_sections": "Missed badly. 30 of 44 got a value. The 16 that release under three times their relaxation energy were off by a median factor of 10, and by up to 10⁵. The other 14 were off by a median factor of about 6,000, and by up to 10¹⁰ or more, nearly all too low, as were all 7 at attractive centres.", "barriers": "Missed. The cross-sections' own had a value for only 11, which missed by 0.02 eV on average, or as much as their size. Of the 16 classical barriers on the curves, 8 were under 0.1 eV, and the rest were 0.12 to 2.3 eV. So a high barrier or a small cross-section here doesn't show that the real capture is slow."}, "known_error": "A random sample, of 69 levels of 25 defects, was repeated in HSE06 in a cell about twice as large, at one k-point. In gaps over 2 eV the levels moved by 0.3% of the gap on average, the relaxation energies by 1.5% of their mean and the barriers by 5% of theirs. In narrower gaps those were 1.3%, 7% and 27%, the last mostly in a few cases. Cross-sections typically moved under twofold, but at worst by over 10⁵ (in Ge). By the later, fuller set of those repeats, about one in nine distances between the minima, and one in seven Huang–Rhys factors, moved by 10% or more. Searching 26 crossings in all coordinates changed their barriers by about 20% of their mean, and lowered 5 by over 0.1 eV. In a small cell, VASP's HSE06 repeated 172 sums of the two relaxation energies to 0.3% of their mean in the wider gaps, and to 0.5% in the narrower. In one more it ended in another electronic state, and was 55% higher. A barrier that rests on an extended curve is rough. Searching 47 defects again, with three times the random moves, found a state that was over 0.1 eV lower at 5 of their 154 stable charges (3%), all in oxides.", "definitions": "Q is the mass-weighted distance along the straight line from the higher charge's minimum (x = 0) to the lower's (x = 1). A charge's relaxation energy is its energy at the other's structure above its own minimum. Its phonon energy is from the cell's curvature along Q about that minimum, and its Huang–Rhys factor counts the phonons in its relaxation. A barrier on the curves is the least classical energy at which the two states meet, with the carrier at its band's edge. Tunnelling or a crossing off the line can make a real activation energy far lower, and a repulsive centre's field adds to it. Marcus's is (released − λ)²/4λ, for the mean relaxation energy λ, where the two are within twofold. A capture is inverted if it releases more than the final charge's relaxation energy. Light's energies are vertical ones, between the level and that band's edge. They're given where they lie in the gap and both charges keep the carrier on the defect, and don't show that it glows. A width is at half height, for a Gaussian. It takes one vibration along the line for all those in the cell, and so is narrower than they would give wherever soft and stiff ones both take part. A cross-section is for direct capture by many phonons alone, into one final structure, and is the coefficient over √(3kT/m), with the density-of-states mass. It leaves out capture through excited or hydrogen-like states, other vibrations, Auger capture and light, so a real one can be far larger. The carrier is taken to be in its band, though many oxides trap holes by themselves. A host's atom between the sites, with an empty site beside it, has sometimes just swung aside by about 1 Å, with its bonds whole. A small v is a vacancy.", "notes_with_values_in_HSE06_unless_they_name_another_method": ["Some of these results are doubtful; see the notes after them."], "band_gap_eV": {"HSE06": 0.79, "DD-r²SCAN": 0.7, "HISS": 1.06, "r²SCAN": 0.45}, "level_above_valence_band_eV": {"HSE06": 0.44, "DD-r²SCAN": 0.36, "HISS": 0.65, "r²SCAN": 0.19}, "distance_between_the_minima_u½Å": {"HSE06": 0.51, "DD-r²SCAN": 0.48, "HISS": 0.48, "r²SCAN": 0.45}, "longest_move_of_an_atom_Å": {"HSE06": 0.01, "DD-r²SCAN": 0.01, "HISS": 0.01, "r²SCAN": 0.01}, "states": [{"charge": 1, "net_spin_μB": 1, "structure_in_HSE06": "One Zn lies between the sites, with 10 Ge at 2.57 to 2.87 Å.", "relaxation_energy_eV": {"HSE06": 0.01, "DD-r²SCAN": 0.01, "HISS": 0.01, "r²SCAN": 0.01}, "phonon_energy_meV": {"HSE06": 19, "DD-r²SCAN": 20, "HISS": 21, "r²SCAN": 20}, "Huang_Rhys_factor": {"HSE06": 0.6, "DD-r²SCAN": 0.55, "HISS": 0.58, "r²SCAN": 0.48}}, {"charge": 0, "net_spin_μB": 0, "structure_in_HSE06": "One Zn lies between the sites, with 10 Ge at 2.57 to 2.86 Å.", "relaxation_energy_eV": {"HSE06": 0.01, "DD-r²SCAN": 0.01, "HISS": 0.01, "r²SCAN": 0.01}, "phonon_energy_meV": {"HSE06": 19, "DD-r²SCAN": 20, "HISS": 21, "r²SCAN": 20}, "Huang_Rhys_factor": {"HSE06": 0.59, "DD-r²SCAN": 0.54, "HISS": 0.57, "r²SCAN": 0.47}}], "electron_capture": {"reaction": "Zn_i(+1) + e⁻ → Zn_i(0)", "centre": "attractive", "energy_released_eV": {"HSE06": 0.35, "DD-r²SCAN": 0.34, "HISS": 0.42, "r²SCAN": 0.26}, "barrier_rests_on_an_extended_curve_in": "HSE06, DD-r²SCAN and r²SCAN", "barrier_on_the_curves_eV": {"HSE06": "over 2.5", "DD-r²SCAN": "over 2.5", "HISS": "over 2.5", "r²SCAN": "over 2.5"}, "Marcus's_barrier_eV": {"HSE06": 2.48, "DD-r²SCAN": 2.48, "HISS": "over 2.5", "r²SCAN": 1.66}, "emitted_light_eV": {"HSE06": 0.34, "DD-r²SCAN": 0.33, "HISS": 0.41, "r²SCAN": 0.25}, "its_width_at_0_K_eV": {"HSE06": 0.03, "DD-r²SCAN": 0.03, "HISS": 0.04, "r²SCAN": 0.03}, "absorbed_light_that_frees_the_carrier_eV": {"HSE06": 0.36, "DD-r²SCAN": 0.35, "HISS": 0.43, "r²SCAN": 0.27}, "doubts_on_the_cross_section": "In HSE06 the capture releases over three times its relaxation energy, where one vibration gives far too little, and other routes usually take over. An attractive centre often captures much faster through its hydrogen-like states.", "direct_multiphonon_cross_section_at_300_K_cm²": {"HSE06": "under 1e-24", "DD-r²SCAN": "under 1e-24", "HISS": "under 1e-24", "r²SCAN": "under 1e-24"}, "in_HSE06": {"coupling_eV_per_u½Å": 0.0074, "coupling_taken_at": "Zn_i(0)", "Sommerfeld_factor_at_300_K": 3.8}}, "hole_capture": {"reaction": "Zn_i(0) + h⁺ → Zn_i(+1)", "centre": "neutral", "energy_released_eV": {"HSE06": 0.44, "DD-r²SCAN": 0.36, "HISS": 0.65, "r²SCAN": 0.19}, "barrier_on_the_curves_eV": {"HSE06": "over 2.5", "DD-r²SCAN": 2.13, "HISS": "over 2.5", "r²SCAN": 0.66}, "Marcus's_barrier_eV": {"HSE06": "over 2.5", "DD-r²SCAN": "over 2.5", "HISS": "over 2.5", "r²SCAN": 0.86}, "emitted_light_eV": {"HSE06": 0.43, "DD-r²SCAN": 0.35, "HISS": 0.63, "r²SCAN": 0.18}, "its_width_at_0_K_eV": {"HSE06": 0.04, "DD-r²SCAN": 0.04, "HISS": 0.04, "r²SCAN": 0.03}, "absorbed_light_that_frees_the_carrier_eV": {"HSE06": 0.45, "DD-r²SCAN": 0.37, "HISS": 0.66, "r²SCAN": 0.2}, "doubts_on_the_cross_section": "In HSE06 the capture releases over three times its relaxation energy, where one vibration gives far too little, and other routes usually take over. The coupling along the line is very weak, as it is where symmetry forbids it, so other vibrations, or a band just past the edge, may carry the capture.", "direct_multiphonon_cross_section_at_300_K_cm²": {"HSE06": "under 1e-24", "DD-r²SCAN": "under 1e-24", "HISS": "under 1e-24", "r²SCAN": 4.1e-23}, "in_HSE06": {"coupling_eV_per_u½Å": 0.0002, "coupling_taken_at": "Zn_i(+1)", "Sommerfeld_factor_at_300_K": 1.0}}, "agreement_between_methods": {"the_level_lies": {"in the gap's upper half": "HSE06, DD-r²SCAN and HISS", "in the gap's lower half": "r²SCAN"}, "the_lower_barrier_on_the_curves_is": {"neither, within 0.05 eV or both too high": "HSE06 and HISS", "the hole's": "DD-r²SCAN and r²SCAN"}, "the_electron's_capture_is": {"inverted": "HSE06, DD-r²SCAN, HISS and r²SCAN"}, "the_hole's_capture_is": {"inverted": "HSE06, DD-r²SCAN, HISS and r²SCAN"}, "range_of_λ_among_the_hybrids_as_percent_of_its_mean": 8}, "atoms_in_HSE06": {"orbital_that_takes_the_carrier": "By Löwdin's projections at x = 0.5 and one k-point, which can make like atoms differ, it has 24% on Zn1 (mostly s), 6% on Ge11 (mostly p), 6% on Ge13 (mostly p) and 6% on Ge12 (mostly p), and 16% on the half of the atoms that is furthest from the defect.", "bonds_and_near_distances_that_change_most_Å_from_+1_to_0": ["Ge9–Zn1 2.871 → 2.860", "Ge10–Zn1 2.871 → 2.861", "Ge8–Zn1 2.871 → 2.861", "Ge5–Zn1 2.870 → 2.860", "Ge7–Zn1 2.870 → 2.860", "Ge6–Zn1 2.870 → 2.860"], "columns": "atom | place at x = 0, in Å from the defect's middle | move to x = 1, in Å | moments at x = 0 and 1, in μB", "nearest_atoms": ["Zn1 | 0.00 0.00 0.00 | 0.00 0.00 0.00 | 0.20 0.00", "Ge1 | -1.48 1.48 1.48 | 0.00 0.00 0.00 | 0.03 0.00", "Ge2 | -1.48 -1.48 -1.48 | 0.00 0.00 0.00 | 0.03 0.00", "Ge3 | 1.48 -1.48 1.48 | 0.00 0.00 0.00 | 0.03 0.00", "Ge4 | 1.48 1.48 -1.48 | 0.00 0.00 0.00 | 0.03 0.00", "Ge5 | 2.87 0.00 0.00 | -0.01 0.00 0.00 | 0.01 0.00", "Ge6 | 0.00 -2.87 0.00 | 0.00 0.01 0.00 | 0.01 0.00", "Ge7 | 0.00 0.00 2.87 | 0.00 0.00 -0.01 | 0.01 0.00", "Ge8 | -2.87 0.00 0.00 | 0.01 0.00 0.00 | 0.01 0.00", "Ge9 | 0.00 0.00 -2.87 | 0.00 0.00 0.01 | 0.01 0.00", "Ge10 | 0.00 2.87 0.00 | 0.00 -0.01 0.00 | 0.01 0.00", "Ge11 | -2.90 2.90 2.90 | 0.00 0.00 0.00 | 0.05 0.00", "Ge12 | 2.90 2.90 -2.90 | 0.00 0.00 0.00 | 0.05 0.00", "Ge13 | -2.90 -2.90 -2.90 | 0.00 0.00 0.00 | 0.05 0.00"]}, "curves_in_HSE06": {"columns": "x | Q in u½Å | the cell's energy in eV above its own minimum, of Zn_i(+1) | of Zn_i(0). Brackets mark a point that the curve leaves out, as one charge's electrons are changing their state there or before it, and a dash one that wasn't obtained.", "points": ["-15.08 | -7.66 | 2.597 | (2.826)", "-11.02 | -5.60 | 1.397 | 1.598", "-7.19 | -3.65 | 0.598 | 0.748", "-3.45 | -1.75 | 0.139 | 0.223", "0.00 | 0.00 | 0.000 | 0.011", "0.50 | 0.25 | 0.003 | 0.003", "1.00 | 0.51 | 0.012 | 0.000", "4.51 | 2.29 | 0.239 | 0.141", "8.24 | 4.18 | 0.802 | 0.602", "12.02 | 6.10 | 1.712 | 1.402", "15.96 | 8.10 | 3.035 | 2.602"]}, "host_crystal": {"primitive_cell_Å": ["0.0000 2.8289 -2.8289", "-2.8285 -2.8288 0.0000", "0.0000 2.8289 2.8289"], "supercell_matrix": [[3, 6, 3], [3, 0, 3], [3, 0, -3]], "nearest_image_Å": 17, "means_over_directions_in_HSE06": {"optical_permittivity": 15.36, "static_permittivity": 15.4}, "masses_of_one_band_and_valley_in_HSE06": {"electron": {"density_of_states": 0.21, "harmonic_mean": 0.12}, "hole": {"density_of_states": 0.39, "harmonic_mean": 0.077}}}, "notes_on_the_results": {"notes_with_values_in_HSE06_unless_they_name_another_method": ["When the lowest Zn_i(0) was given a hole, a carrier stayed spread over the cell as it relaxed."]}, "run_times": ["HSE06 relaxation and search for lower electronic states in our DFT code (217 atoms): 38 s on one H100.", "HSE06 relaxation and search for lower electronic states in our DFT code, 3 runs (217 atoms): 28 to 53 s each on one H200.", "HSE06 in our DFT code: both charges' relaxations, the points of both curves, and the searches for lower electronic states (217 atoms): 273 s on one H200.", "HSE06 relaxation of the perfect supercell, and band edges in the primitive cell, in our DFT code (216 atoms): 15 s on one H100.", "HSE06 electron–phonon couplings with the band edges in our DFT code (217 atoms): 234 s on one H200.", "DD-r²SCAN in our DFT code: both charges' relaxations, the points of both curves, and the searches for lower electronic states (217 atoms): 420 s on one H200.", "DD-r²SCAN relaxation of the perfect supercell, and band edges in the primitive cell, in our DFT code (216 atoms): 21 s on one H200.", "HISS in our DFT code: both charges' relaxations, the points of both curves, and the searches for lower electronic states (217 atoms): 334 s on one H200.", "HISS relaxation of the perfect supercell, and band edges in the primitive cell, in our DFT code (216 atoms): 36 s on one H200.", "r²SCAN in our DFT code: both charges' relaxations, the points of both curves, and the searches for lower electronic states (217 atoms): 2,712 s on 32 vCPUs (AMD EPYC).", "r²SCAN relaxation of the perfect supercell, and band edges in the primitive cell, in our DFT code (216 atoms): 46 s on 32 vCPUs (AMD EPYC)."]}